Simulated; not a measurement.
{"formula": "ZrPt3", "space_group": "P6_3/mmc", "property": "orbital make-up of the electronic states", "method": {"name": "r²SCAN, with Löwdin's projections of the states", "program": "our DFT code", "known_error": "In our tests on 61 crystals, our DFT code and VASP agreed within 0.05 eV on a centre and 1 point on a share nine times in ten, but another choice of orbitals often changes a share by 10 to 60% of itself, and typically moves a centre by 0.1 eV, or by 0.3 for an early metal's d and 0.7 for a metal's p."}, "notes": ["Our DFT code projects the states on free atoms' orbitals, made orthogonal by Löwdin's method, and our own script averages over energy, so counts and shares are approximate.", "A shell's centre is the mean energy of the middle 80% of its filled states, over all its element's atoms, and its marks are the means around their 10% and 90% points. Its count includes its share of the bonds, so a formally empty shell has one too.", "Energies are from the Fermi level, and states are counted down to −12 eV, or −17 for Zr 4d. A shell may have gaps between its marks, so its centre is a mean and needn't be a level. Weight in a distant band can pull a mark far out, and the centre too.", "Densities of states are of both spins, and are converged to about 5%, except beside narrow peaks and in dips. Those at the Fermi level are averaged over about 0.1 eV, so beside a steep edge they take in its tail.", "The rest of the states lies in shells that aren't named, such as most elements' outer s, or in no orbital, as between the atoms. Most metals' empty p shells aren't projected on, so their neighbours' counts and shares take in part of that weight.", "These states are calculated without spin–orbit coupling, which would split Pt 5d."], "structure": {"cell": {"a": 5.688, "c": 9.296}, "sites": [["Zr", "2a", 0, 0, 0], ["Zr", "2c", "1/3", "2/3", 0.25], ["Pt", "6g", 0.5, 0, 0], ["Pt", "6h", 0.8298, 0.6596, 0.25]], "relaxed_in": "r²SCAN", "starting_structure": "a calculated one from the Materials Project"}, "values": {"filled_shells": {"Zr 4d": {"electrons_per_atom": 2.9, "centre_eV": -3.95, "lower_mark_eV": -6.5, "upper_mark_eV": -1.4}, "Pt 5d": {"electrons_per_atom": 9.0, "centre_eV": -3.86, "lower_mark_eV": -6.1, "upper_mark_eV": -1.5}}, "states_at_the_fermi_level_per_eV_per_atom": 0.11, "mean_states_per_eV_per_atom_in_ranges_from_the_fermi_level": {"−1.5 to 0 eV": 0.52, "−0.3 to 0 eV": 0.087, "0 to 0.3 eV": 0.16, "0 to 1.5 eV": 0.64}, "shares_at_the_fermi_level_percent": {"Pt 5d": 47, "Zr 4d": 17, "the rest": 36}, "states_at_the_fermi_level_per_eV_per_atom_of_its_element": {"Zr 4d": 0.072, "Pt 5d": 0.068}}, "ground_state": {"method": "r²SCAN", "program": "our DFT code", "energy_above_hull_meV_per_atom": 0, "magnetic_order": "none"}, "notes_on_the_results": {"notes": ["Within 1.5 eV of the Fermi level the density of states, per eV and atom and averaged over about 0.1 eV, is highest (1.76) at +1.25 eV. Within 1.5 eV of the Fermi level it is lowest (0.082) at −0.15 eV."]}, "run_times": {"this_property": ["Our DFT code, r²SCAN single point with density of states (16 atoms, 196 k-points, 1,183-point k-mesh for the density of states): 21 s on 16 vCPUs (AMD EPYC)."]}}